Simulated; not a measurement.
{"material": "amorphous La₀.₈Si₀.₂O₀.₉₇N₀.₄₂ on Si", "family": "amorphous insulators on silicon, germanium and other cubic channels", "design": {"channel": "Si", "host": "La", "guest": "Si", "share": 0.2, "nitrogen": 0.3}, "what": "one periodic stack of amorphous La₀.₈Si₀.₂O₀.₉₇N₀.₄₂ and Si(001), with two interfaces", "formula": "La37N23O55Si97", "method": "A stack is periodic, with two abrupt interfaces on Si(001), and has no native oxide, interlayer, hydrogen or fixed charge. The insulator has just enough extra anions to take the electrons of the faces' cut bonds. The insulator was melted and quenched between the faces by the learned potential PET-MAD, with every mass set to 25 u, under restraints that keep the channel whole, its back bonds free of anions, the anions apart and the film unpolarised. Then r²SCAN relaxed it for up to about eight steps at one k-point, with the channel's inner planes held, and lined up the two sides by the potentials at their atoms. The insulator's edges are medians over 6 cells of the glass alone, which PET-MAD quenched and r²SCAN relaxed. They are from PBE0 with 1/ε∞ of exact exchange, in one snapshot of PET-MAD's zero-point and 300 K vibrations. The channel's edges are HSE06's at r²SCAN's lattice, with the valence edge raised as spin–orbit coupling raises r²SCAN's. The code is our DFT code, but for the channel's lattice and spin–orbit shift and the glass's ε∞, which are VASP's.", "check_against_measurements": {"summary": "This method failed its check, against internal photoemission from one group on 12 channels and photoemission from seven groups on silicon. Between channels, a change in the insulator's conduction edge over the channel's valence edge was 0.68 eV off (root mean square), where 0.5 was allowed and predicting no change gives 0.70. A change of insulator was 0.69 eV off for electrons, against 0.64, and 0.87 for holes, against 0.92. Without silica, both were about twice as far off as predicting no change. Against internal photoemission, the conduction edges of insulators other than silica lay 0.5 eV too low on silicon, on average, and 0.5 eV too high on germanium. Barriers for holes were 0.7 eV too high on average, and Al₂O₃'s and HfO₂'s on silicon 0.9 to 2.3 eV too high. Nine of the alloy channels weren't compared, SiGe among them. The channel's gap, which the barrier for electrons subtracts, is unchecked, as are the density, the permittivity and the bonds.", "properties": {}}, "caveats": ["The potential feels no long-range field, and it sets where the ions near the interface end up, and so the interface's dipole. Melting eight pairs again in r²SCAN moved their mean barriers by up to 0.7 eV, and the standard errors leave that out.", "A stack has a gap if r²SCAN gives it over 0.3 eV at its one k-point. The others are averaged in, and the mean is unsound if they are the majority.", "By our own rule, a cell is partly crystallised if its cations' strongest Bragg peak is over half a perfect crystal's. Glassy ones have 0.15 to 0.4 of it, and some lie between.", "The hybrid's gaps of these glasses can miss those of real films by about 2 eV either way. Silica's is 9.9 eV against a measured 8.9 (Afanas'ev and Stesmans, 2000)."], "against_photoemission": "This very pair wasn't compared. In the check's AlLaO₃ on Si, the insulator's conduction edge over the channel's valence edge is within 0.1 eV of one group's measured value, and the barrier for holes is 0.36 eV above what follows from that group's gap of the insulator. In the check's LaLuO₃ on Si, the insulator's conduction edge over the channel's valence edge is 0.12 eV below one group's measured value, and the barrier for holes is 0.21 eV above what follows from that group's gap of the insulator. In the check's LaScO₃ on Si, the insulator's conduction edge over the channel's valence edge is 0.18 eV below one group's measured value, and the barrier for holes is within 0.1 eV of what follows from that group's gap of the insulator. Nitrogen moves the valence edge, and this design may miss by another amount.", "this_stack": {"electron_barrier_ev": null, "hole_barrier_ev": null, "r2scan_gap_at_one_k_point_ev": 0.21}, "mean_of_all_stacks": {"electron_barrier_ev": null, "hole_barrier_ev": null, "percent_with_a_gap": 30.0}, "partly_crystallised": false, "strongest_bragg_peak_of_the_cations": 0.243, "mean_atom_of_the_channel_faces": {"bonds_to_insulator_anions": 1.938, "bonds_to_insulator_cations": 0.062, "bonds_along_the_face": 0.0, "share_with_under_four_bonds": 0.062}, "largest_force_left_ev_angstrom": 0.416, "quench_ps": 13.8, "structure_from_learned_potential": {"lattice_angstrom": [[10.88, 0.0, 0.0], [0.0, 10.88, 0.0], [0.0, 0.0, 32.845]], "sites_fractional": [["Si", 0.0326, 0.0269, 0.4197], ["Si", 0.2397, 0.2406, 0.4073], ["Si", 0.9815, 0.4714, 0.4168], ["Si", 0.2722, 0.7692, 0.4127], ["Si", 0.4721, 0.9767, 0.4181], ["Si", 0.7636, 0.2617, 0.4122], ["Si", 0.5139, 0.5088, 0.4159], ["Si", 0.7253, 0.7224, 0.414], ["Si", 0.1211, 0.3786, 0.3704], ["Si", 0.3787, 0.1186, 0.3713], ["Si", 0.1263, 0.8783, 0.3735], ["Si", 0.3767, 0.6204, 0.3725], ["Si", 0.6229, 0.3738, 0.3716], ["Si", 0.8788, 0.1182, 0.3749], ["Si", 0.6235, 0.8773, 0.376], ["Si", 0.8776, 0.6211, 0.3744], ["Si", 0.9966, 0.247, 0.3313], ["Si", 0.2488, 0.9991, 0.3305], ["Si", 0.9999, 0.751, 0.3328], ["Si", 0.2499, 0.5012, 0.3307], ["Si", 0.4995, 0.2486, 0.3308], ["Si", 0.7506, 0.9977, 0.3331], ["Si", 0.5013, 0.7516, 0.3322], ["Si", 0.751, 0.5001, 0.3313], ["Si", 0.125, 0.125, 0.2898], ["Si", 0.375, 0.375, 0.2898], ["Si", 0.125, 0.625, 0.2898], ["Si", 0.375, 0.875, 0.2898], ["Si", 0.625, 0.125, 0.2898], ["Si", 0.875, 0.375, 0.2898], ["Si", 0.625, 0.625, 0.2898], ["Si", 0.875, 0.875, 0.2898], ["Si", 0.0, 0.0, 0.2484], ["Si", 0.25, 0.25, 0.2484], ["Si", 0.0, 0.5, 0.2484], ["Si", 0.25, 0.75, 0.2484], ["Si", 0.5, 0.0, 0.2484], ["Si", 0.75, 0.25, 0.2484], ["Si", 0.5, 0.5, 0.2484], ["Si", 0.75, 0.75, 0.2484], ["Si", 0.125, 0.375, 0.207], ["Si", 0.375, 0.125, 0.207], ["Si", 0.125, 0.875, 0.207], ["Si", 0.375, 0.625, 0.207], ["Si", 0.625, 0.375, 0.207], ["Si", 0.875, 0.125, 0.207], ["Si", 0.625, 0.875, 0.207], ["Si", 0.875, 0.625, 0.207], ["Si", 0.0, 0.25, 0.1656], ["Si", 0.25, 0.0, 0.1656], ["Si", 0.0, 0.75, 0.1656], ["Si", 0.25, 0.5, 0.1656], ["Si", 0.5, 0.25, 0.1656], ["Si", 0.75, 0.0, 0.1656], ["Si", 0.5, 0.75, 0.1656], ["Si", 0.75, 0.5, 0.1656], ["Si", 0.125, 0.125, 0.1242], ["Si", 0.375, 0.375, 0.1242], ["Si", 0.125, 0.625, 0.1242], ["Si", 0.375, 0.875, 0.1242], ["Si", 0.625, 0.125, 0.1242], ["Si", 0.875, 0.375, 0.1242], ["Si", 0.625, 0.625, 0.1242], ["Si", 0.875, 0.875, 0.1242], ["Si", 0.0003, 0.9997, 0.0804], ["Si", 0.2519, 0.2472, 0.0811], ["Si", 0.9995, 0.4982, 0.0827], ["Si", 0.2522, 0.7473, 0.0835], ["Si", 0.4989, 0.0024, 0.0825], ["Si", 0.7562, 0.2457, 0.0811], ["Si", 0.5062, 0.4944, 0.0819], ["Si", 0.7539, 0.7478, 0.0813], ["Si", 0.1197, 0.3689, 0.0412], ["Si", 0.3805, 0.1273, 0.0372], ["Si", 0.128, 0.8678, 0.0403], ["Si", 0.3782, 0.6207, 0.0427], ["Si", 0.6364, 0.3736, 0.039], ["Si", 0.8792, 0.1237, 0.0359], ["Si", 0.6286, 0.8799, 0.0425], ["Si", 0.8775, 0.6185, 0.0385], ["Si", 0.986, 0.2727, 0.992], ["Si", 0.2762, 0.9697, 0.9999], ["Si", 0.0297, 0.7152, 0.9984], ["Si", 0.2336, 0.5103, 0.0039], ["Si", 0.5393, 0.2298, 0.9963], ["Si", 0.7256, 0.0172, 0.996], ["Si", 0.4896, 0.765, 0.0043], ["Si", 0.7799, 0.4736, 0.994], ["La", 0.287, 0.2219, 0.9337], ["La", 0.8028, 0.6816, 0.7275], ["O", 0.7023, 0.2768, 0.5813], ["O", 0.4289, 0.3165, 0.7223], ["O", 0.3232, 0.3906, 0.8876], ["N", 0.0128, 0.982, 0.4681], ["N", 0.4047, 0.9249, 0.8328], ["Si", 0.4523, 0.6571, 0.6672], ["O", 0.5429, 0.7174, 0.9606], ["O", 0.8161, 0.2402, 0.8435], ["La", 0.6645, 0.5935, 0.8294], ["La", 0.7695, 0.7384, 0.9238], ["N", 0.0457, 0.0146, 0.7952], ["O", 0.6656, 0.3135, 0.6808], ["O", 0.3687, 0.0338, 0.7101], ["N", 0.5946, 0.02, 0.6572], ["O", 0.049, 0.3888, 0.8689], ["O", 0.2866, 0.4499, 0.9622], ["N", 0.7711, 0.4639, 0.5057], ["La", 0.9301, 0.7558, 0.6009], ["N", 0.7294, 0.6617, 0.5758], ["La", 0.8146, 0.1239, 0.5626], ["O", 0.3829, 0.8656, 0.9878], ["O", 0.9471, 0.7924, 0.7572], ["O", 0.0242, 0.1324, 0.5689], ["N", 0.2079, 0.1984, 0.6792], ["La", 0.0258, 0.1512, 0.848], ["O", 0.0112, 0.704, 0.5357], ["O", 0.128, 0.4643, 0.65], ["La", 0.9991, 0.9839, 0.9474], ["La", 0.1638, 0.5448, 0.9024], ["O", 0.3234, 0.1729, 0.5291], ["N", 0.4817, 0.5906, 0.6222], ["O", 0.7509, 0.5005, 0.7672], ["O", 0.3577, 0.585, 0.6983], ["O", 0.1425, 0.6356, 0.8354], ["La", 0.3704, 0.8603, 0.5109], ["O", 0.9399, 0.6272, 0.671], ["N", 0.4649, 0.5198, 0.7962], ["O", 0.3441, 0.6598, 0.8943], ["La", 0.435, 0.8529, 0.9108], ["O", 0.7853, 0.8944, 0.6893], ["O", 0.9427, 0.523, 0.6018], ["N", 0.8622, 0.6072, 0.8658], ["O", 0.5819, 0.6858, 0.6929], ["La", 0.9943, 0.7679, 0.4712], ["N", 0.7094, 0.2323, 0.4607], ["O", 0.3977, 0.8025, 0.6624], ["La", 0.2731, 0.512, 0.4796], ["O", 0.2678, 0.1367, 0.8446], ["N", 0.6153, 0.7694, 0.874], ["O", 0.4277, 0.3903, 0.5291], ["La", 0.3622, 0.3406, 0.8216], ["O", 0.2971, 0.3023, 0.4483], ["O", 0.9847, 0.763, 0.954], ["Si", 0.2862, 0.846, 0.6271], ["N", 0.8851, 0.3763, 0.973], ["La", 0.6463, 0.6364, 0.509], ["La", 0.5578, 0.9094, 0.7163], ["La", 0.3475, 0.6974, 0.8173], ["O", 0.2632, 0.9922, 0.6384], ["O", 0.8303, 0.1254, 0.6619], ["La", 0.2865, 0.5831, 0.591], ["O", 0.7041, 0.0364, 0.7639], ["O", 0.6208, 0.4141, 0.8809], ["O", 0.6493, 0.7683, 0.7765], ["La", 0.9742, 0.487, 0.5336], ["Si", 0.3198, 0.3093, 0.5521], ["N", 0.9653, 0.9652, 0.8801], ["La", 0.1473, 0.7239, 0.7086], ["Si", 0.8115, 0.3387, 0.4796], ["N", 0.6357, 0.1263, 0.9753], ["O", 0.5007, 0.0465, 0.4606], ["Si", 0.4082, 0.0742, 0.8521], ["O", 0.1723, 0.3388, 0.786], ["N", 0.7895, 0.9385, 0.6053], ["La", 0.6184, 0.1978, 0.9009], ["La", 0.0027, 0.8179, 0.8288], ["O", 0.7188, 0.5355, 0.9526], ["La", 0.1124, 0.2542, 0.6198], ["La", 0.4985, 0.2488, 0.4797], ["La", 0.019, 0.483, 0.8027], ["O", 0.4891, 0.3005, 0.9541], ["N", 0.8728, 0.367, 0.4299], ["La", 0.2534, 0.0085, 0.7772], ["O", 0.6195, 0.6186, 0.4259], ["N", 0.3791, 0.8618, 0.432], ["La", 0.8483, 0.4151, 0.8976], ["O", 0.7834, 0.9377, 0.9582], ["N", 0.1699, 0.7469, 0.6296], ["Si", 0.236, 0.0487, 0.6845], ["O", 0.136, 0.6135, 0.9839], ["O", 0.1347, 0.1426, 0.4245], ["N", 0.9014, 0.3643, 0.6586], ["N", 0.5232, 0.161, 0.828], ["La", 0.9231, 0.016, 0.7358], ["O", 0.2036, 0.7119, 0.4529], ["O", 0.336, 0.2972, 0.6017], ["La", 0.108, 0.1655, 0.5051], ["La", 0.2213, 0.3892, 0.7179], ["Si", 0.7487, 0.9952, 0.6516], ["La", 0.5898, 0.8137, 0.5979], ["La", 0.4887, 0.512, 0.9277], ["O", 0.0898, 0.5483, 0.741], ["La", 0.6995, 0.2394, 0.7865], ["O", 0.5575, 0.8303, 0.5283], ["O", 0.3606, 0.8394, 0.5843], ["O", 0.8495, 0.2358, 0.7316], ["La", 0.633, 0.9242, 0.8231], ["Si", 0.9794, 0.4949, 0.65], ["O", 0.0439, 0.5204, 0.4594], ["La", 0.7006, 0.4651, 0.6079], ["O", 0.7789, 0.7552, 0.4589], ["O", 0.9205, 0.2709, 0.5071], ["N", 0.4404, 0.08, 0.903], ["O", 0.0591, 0.2094, 0.953], ["La", 0.5455, 0.4855, 0.7327], ["O", 0.133, 0.9653, 0.7077], ["O", 0.2238, 0.0071, 0.9551], ["N", 0.182, 0.3848, 0.5413], ["La", 0.4686, 0.2023, 0.6624], ["O", 0.2556, 0.8014, 0.7655], ["O", 0.3486, 0.6494, 0.5239], ["Si", 0.8102, 0.2664, 0.6844]]}, "structure_after_r2scan": {"lattice_angstrom": [[10.88, 0.0, 0.0], [0.0, 10.88, 0.0], [0.0, 0.0, 32.845]], "sites_fractional": [["Si", 0.0326, 0.0342, 0.4223], ["Si", 0.2466, 0.2429, 0.412], ["Si", 0.9796, 0.4779, 0.4181], ["Si", 0.2805, 0.7738, 0.414], ["Si", 0.4762, 0.9883, 0.4212], ["Si", 0.7625, 0.2701, 0.4159], ["Si", 0.5192, 0.5194, 0.4212], ["Si", 0.729, 0.731, 0.4119], ["Si", 0.1252, 0.3804, 0.3732], ["Si", 0.381, 0.1244, 0.3723], ["Si", 0.1261, 0.8811, 0.3746], ["Si", 0.3827, 0.623, 0.3731], ["Si", 0.6203, 0.3806, 0.3738], ["Si", 0.879, 0.1253, 0.3764], ["Si", 0.622, 0.8838, 0.3755], ["Si", 0.878, 0.6233, 0.373], ["Si", 0.0004, 0.2501, 0.3328], ["Si", 0.2513, 0.0017, 0.3321], ["Si", 0.002, 0.7529, 0.3326], ["Si", 0.2518, 0.5033, 0.332], ["Si", 0.502, 0.2523, 0.3317], ["Si", 0.7528, 0.0018, 0.3335], ["Si", 0.5028, 0.7543, 0.3326], ["Si", 0.7503, 0.4992, 0.332], ["Si", 0.125, 0.125, 0.2898], ["Si", 0.375, 0.375, 0.2898], ["Si", 0.125, 0.625, 0.2898], ["Si", 0.375, 0.875, 0.2898], ["Si", 0.625, 0.125, 0.2898], ["Si", 0.875, 0.375, 0.2898], ["Si", 0.625, 0.625, 0.2898], ["Si", 0.875, 0.875, 0.2898], ["Si", 0.0, 0.0, 0.2484], ["Si", 0.25, 0.25, 0.2484], ["Si", 0.0, 0.5, 0.2484], ["Si", 0.25, 0.75, 0.2484], ["Si", 0.5, 0.0, 0.2484], ["Si", 0.75, 0.25, 0.2484], ["Si", 0.5, 0.5, 0.2484], ["Si", 0.75, 0.75, 0.2484], ["Si", 0.125, 0.375, 0.207], ["Si", 0.375, 0.125, 0.207], ["Si", 0.125, 0.875, 0.207], ["Si", 0.375, 0.625, 0.207], ["Si", 0.625, 0.375, 0.207], ["Si", 0.875, 0.125, 0.207], ["Si", 0.625, 0.875, 0.207], ["Si", 0.875, 0.625, 0.207], ["Si", 0.0, 0.25, 0.1656], ["Si", 0.25, 0.0, 0.1656], ["Si", 0.0, 0.75, 0.1656], ["Si", 0.25, 0.5, 0.1656], ["Si", 0.5, 0.25, 0.1656], ["Si", 0.75, 0.0, 0.1656], ["Si", 0.5, 0.75, 0.1656], ["Si", 0.75, 0.5, 0.1656], ["Si", 0.125, 0.125, 0.1242], ["Si", 0.375, 0.375, 0.1242], ["Si", 0.125, 0.625, 0.1242], ["Si", 0.375, 0.875, 0.1242], ["Si", 0.625, 0.125, 0.1242], ["Si", 0.875, 0.375, 0.1242], ["Si", 0.625, 0.625, 0.1242], ["Si", 0.875, 0.875, 0.1242], ["Si", 0.9992, 0.0006, 0.081], ["Si", 0.252, 0.2472, 0.0819], ["Si", 0.9985, 0.499, 0.0834], ["Si", 0.2513, 0.7479, 0.0836], ["Si", 0.4991, 0.0022, 0.0829], ["Si", 0.7539, 0.2471, 0.0817], ["Si", 0.5055, 0.4948, 0.0825], ["Si", 0.7523, 0.7495, 0.0821], ["Si", 0.1179, 0.3674, 0.0428], ["Si", 0.3801, 0.128, 0.0383], ["Si", 0.1251, 0.8691, 0.0411], ["Si", 0.378, 0.6206, 0.0433], ["Si", 0.6323, 0.3734, 0.0397], ["Si", 0.8767, 0.125, 0.0372], ["Si", 0.6292, 0.8809, 0.0426], ["Si", 0.8741, 0.6202, 0.0402], ["Si", 0.9829, 0.2732, 0.9943], ["Si", 0.2749, 0.9717, 0.0018], ["Si", 0.0247, 0.7167, 0.9999], ["Si", 0.2299, 0.51, 0.0061], ["Si", 0.5353, 0.2293, 0.9968], ["Si", 0.7258, 0.0198, 0.9965], ["Si", 0.4883, 0.7665, 0.0053], ["Si", 0.7772, 0.4753, 0.9964], ["La", 0.276, 0.2249, 0.932], ["La", 0.774, 0.692, 0.7265], ["O", 0.6739, 0.2464, 0.5661], ["O", 0.3991, 0.3284, 0.7231], ["O", 0.3138, 0.3955, 0.8888], ["N", 0.013, 0.9886, 0.4704], ["N", 0.3916, 0.9311, 0.8316], ["Si", 0.4137, 0.6791, 0.6718], ["O", 0.5389, 0.7209, 0.9612], ["O", 0.7943, 0.2442, 0.8451], ["La", 0.645, 0.5989, 0.8297], ["La", 0.7609, 0.7401, 0.924], ["N", 0.0215, 0.0363, 0.7921], ["O", 0.6384, 0.3145, 0.6759], ["O", 0.3402, 0.0501, 0.7097], ["N", 0.573, 0.0292, 0.6567], ["O", 0.0351, 0.391, 0.8736], ["O", 0.2779, 0.45, 0.9639], ["N", 0.7648, 0.461, 0.515], ["La", 0.9048, 0.761, 0.603], ["N", 0.7097, 0.6597, 0.5821], ["La", 0.8048, 0.0986, 0.5514], ["O", 0.3814, 0.8676, 0.9904], ["O", 0.9185, 0.8063, 0.7547], ["O", 0.0104, 0.1235, 0.5682], ["N", 0.1493, 0.1983, 0.6851], ["La", 0.0099, 0.1621, 0.8471], ["O", 0.9485, 0.7143, 0.5313], ["O", 0.1006, 0.4652, 0.6545], ["La", 0.0008, 0.9814, 0.9454], ["La", 0.1505, 0.5503, 0.9043], ["O", 0.3232, 0.1743, 0.5376], ["N", 0.441, 0.6091, 0.6277], ["O", 0.7209, 0.5092, 0.7674], ["O", 0.3207, 0.6096, 0.7043], ["O", 0.129, 0.6322, 0.8388], ["La", 0.3506, 0.8448, 0.5135], ["O", 0.9127, 0.6274, 0.6705], ["N", 0.4448, 0.5268, 0.7974], ["O", 0.3337, 0.667, 0.895], ["La", 0.4269, 0.8582, 0.9111], ["O", 0.7652, 0.9008, 0.6855], ["O", 0.9455, 0.5318, 0.5992], ["N", 0.8424, 0.6009, 0.8673], ["O", 0.5445, 0.7087, 0.6967], ["La", 0.0063, 0.7748, 0.4691], ["N", 0.7124, 0.2364, 0.4643], ["O", 0.3607, 0.8237, 0.6651], ["La", 0.2787, 0.5061, 0.484], ["O", 0.2526, 0.142, 0.8463], ["N", 0.6081, 0.7824, 0.8755], ["O", 0.4179, 0.397, 0.5381], ["La", 0.343, 0.3477, 0.8215], ["O", 0.3054, 0.2953, 0.4541], ["O", 0.9811, 0.7584, 0.9547], ["Si", 0.2558, 0.861, 0.627], ["N", 0.8848, 0.3802, 0.9765], ["La", 0.6952, 0.6704, 0.512], ["La", 0.5371, 0.9287, 0.7162], ["La", 0.3271, 0.7059, 0.8185], ["O", 0.2271, 0.0078, 0.6384], ["O", 0.81, 0.1304, 0.66], ["La", 0.251, 0.575, 0.5997], ["O", 0.6853, 0.0478, 0.7622], ["O", 0.6058, 0.4205, 0.8829], ["O", 0.6311, 0.7752, 0.778], ["La", 0.9841, 0.4918, 0.5323], ["Si", 0.3095, 0.3112, 0.559], ["N", 0.9729, 0.9684, 0.8786], ["La", 0.1162, 0.7294, 0.7101], ["Si", 0.8095, 0.3459, 0.4839], ["N", 0.6345, 0.1282, 0.9764], ["O", 0.5081, 0.0586, 0.4629], ["Si", 0.3942, 0.0794, 0.851], ["O", 0.1458, 0.3409, 0.789], ["N", 0.7643, 0.9442, 0.602], ["La", 0.6059, 0.2026, 0.8989], ["La", 0.0, 0.8304, 0.8226], ["O", 0.713, 0.5373, 0.9558], ["La", 0.0779, 0.2474, 0.6217], ["La", 0.515, 0.2438, 0.4965], ["La", 0.9958, 0.4901, 0.8069], ["O", 0.4795, 0.2998, 0.9557], ["N", 0.8639, 0.3832, 0.433], ["La", 0.2284, 0.0209, 0.7772], ["O", 0.6264, 0.6301, 0.4288], ["N", 0.3788, 0.8757, 0.4324], ["La", 0.8326, 0.4167, 0.9], ["O", 0.7864, 0.9397, 0.9596], ["N", 0.1417, 0.7577, 0.6297], ["Si", 0.2041, 0.0553, 0.6857], ["O", 0.1323, 0.6147, 0.9881], ["O", 0.1374, 0.1462, 0.4262], ["N", 0.8681, 0.3695, 0.6505], ["N", 0.5039, 0.1724, 0.827], ["La", 0.9023, 0.0296, 0.7315], ["O", 0.2209, 0.7125, 0.4551], ["O", 0.3152, 0.3053, 0.6088], ["La", 0.1141, 0.1668, 0.5088], ["La", 0.1869, 0.3907, 0.7207], ["Si", 0.7258, 0.0028, 0.6483], ["La", 0.56, 0.8061, 0.6016], ["La", 0.4761, 0.5138, 0.929], ["O", 0.0586, 0.5551, 0.7448], ["La", 0.6819, 0.2496, 0.7855], ["O", 0.5386, 0.8084, 0.5298], ["O", 0.3374, 0.8647, 0.5854], ["O", 0.8233, 0.2522, 0.7276], ["La", 0.621, 0.9317, 0.8222], ["Si", 0.9541, 0.4986, 0.6482], ["O", 0.046, 0.5311, 0.4594], ["La", 0.6926, 0.4443, 0.5944], ["O", 0.7947, 0.7783, 0.4533], ["O", 0.9293, 0.2819, 0.5063], ["N", 0.4307, 0.0832, 0.9018], ["O", 0.0547, 0.2067, 0.956], ["La", 0.5158, 0.4979, 0.7325], ["O", 0.1139, 0.9584, 0.7089], ["O", 0.2243, 0.0082, 0.9569], ["N", 0.1712, 0.3765, 0.5452], ["La", 0.4463, 0.2108, 0.6626], ["O", 0.1934, 0.8136, 0.7773], ["O", 0.2922, 0.6478, 0.532], ["Si", 0.7839, 0.2728, 0.6799]]}, "definitions": "The barrier for holes is the channel's valence edge less the insulator's, and that for electrons is the insulator's conduction edge less the channel's. By our own rule, the glass's valence edge passes over one filled level for every 20 anions, which in oxides usually puts it 0.2 to 0.7 eV under the highest, and with nitrogen can put it further. Its conduction edge passes over up to as many empty levels that are spread over fewer than ten atoms.", "notes_on_the_results": {"why_null": "Most of this design's stacks have no gap, so charge can cross their interfaces and pin the line-up. The mean barriers are left null, as are those of each stack with no gap."}, "run_times": ["r²SCAN and HSE06 on the channel's crystal in our DFT code (8 atoms): 26 s on 16 vCPUs (Intel Xeon).", "melt, quench and vibrations of the glass with PET-MAD, 6 runs (98 atoms): 1,778 to 2,466 s each on 4 vCPUs (AMD EPYC).", "r²SCAN relaxation of the glass in our DFT code, 6 runs (98 atoms): 191 to 949 s each on 16 vCPUs (AMD EPYC, Intel Xeon).", "levels of the glass in our DFT code, once with HSE06 and twice with dielectric-dependent PBE0, 6 runs (98 atoms): 305 to 619 s each on 16 vCPUs (AMD EPYC, Intel Xeon).", "melt and quench of the insulator on the channel with PET-MAD, 10 runs (212 atoms): 501 to 1,401 s each on 16 vCPUs (AMD EPYC, Intel Xeon).", "r²SCAN relaxation of the stack in our DFT code, 10 runs (212 atoms): 204 to 372 s each on 16 vCPUs (AMD EPYC, Intel Xeon)."]}